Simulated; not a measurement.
{"formula": "Y2Au4CdIn", "space_group": "P4/mmm", "property": "electric field gradients and quadrupole couplings", "method": {"name": "r²SCAN", "program": "dft", "known_error": "These runs use's own PAW data, which differ from the ground state's."}, "notes": ["The gradients are for atoms at rest. Vzz is the tensor's principal value of largest size. A coupling is the size of eQVzz/h, for the isotope's tabulated quadrupole moment Q (Stone, IAEA, INDC(NDS)-0833, 2021). A site's number counts its element's sites in the structure's order.", "Spin–orbit coupling is left out, which can move the gradients at and beside Au and In. In our tests it moved some heavy elements' by next to nothing, and Bi's in Bi₂Se₃ by over half."], "caution": "Some of these results are doubtful; see the notes after them.", "structure": {"cell": {"a": 4.907, "c": 6.935}, "sites": [["Y", "1a", 0, 0, 0], ["Y", "1d", 0.5, 0.5, 0.5], ["Au", "4i", 0, 0.5, 0.2514], ["Cd", "1b", 0, 0, 0.5], ["In", "1c", 0.5, 0.5, 0]], "relaxed_in": "r²SCAN", "starting_structure": "a calculated one from the Open Quantum Materials Database"}, "values": {"sites": {"Y1": {"Vzz_1e21_V_per_m2": -0.6, "asymmetry": 0.0}, "Y2": {"Vzz_1e21_V_per_m2": 0.72, "asymmetry": 0.0}, "Au": {"Vzz_1e21_V_per_m2": 1.6, "asymmetry": 0.84, "Vzz_axis": "at right angles to c", "isotope": "197Au", "quadrupole_coupling_size_MHz": 21.1, "highest_NQR_line_MHz": 11.7}, "Cd": {"Vzz_1e21_V_per_m2": -0.12, "asymmetry": 0.0}, "In": {"Vzz_1e21_V_per_m2": 0.54, "asymmetry": 0.0, "isotope": "115In", "quadrupole_coupling_size_MHz": 10.1, "highest_NQR_line_MHz": 1.68}}}, "ground_state": {"method": "r²SCAN", "program": "dft", "energy_above_hull_meV_per_atom": 2, "magnetic_order": "none"}, "notes_on_the_results": {"notes": ["At Au, a coarser mesh of k-points changes the gradient by 6%.", "By Löwdin's projections in the DFT code, Au's d orbitals hold 9.67 electrons, and dxy + dx²−y² − (dxz + dyz)/2 − dz² is −0.01, with z along the axis of Vzz. These counts move charge from anions to cations, so they compare only between sites with like neighbours, and to about 0.03 electron. A positive imbalance makes Vzz more positive, but uneven p orbitals, which aren't counted, often outweigh it.", "The gradient at Au is less sure than the known error says. Those of linear gold(I) were 11 to 38% too small, and those of square-planar gold(III) up to 1.9 mm/s off, most of all where the measured one is near zero.", "At Y1, Y2, Cd and In, a coarser mesh of k-points may change the gradient by up to a quarter, or by 0.04 × 10²¹ V/m² where it is small.", "Where the asymmetry is near 1, Vzz's sign and axis say little."]}, "run_times": {"this_property": ["r²SCAN single point with electric field gradients (8 atoms, 2,304 k-points): 2.0 min on 4 vCPUs (Intel Xeon).", "r²SCAN single point with electric field gradients on a coarser k-mesh as a check (8 atoms, 1,134 k-points): 31 s on 4 vCPUs (Intel Xeon).", "r²SCAN single point (8 atoms, 490 k-points): 30 s on 4 vCPUs (Intel Xeon).", "Together these used 12 vCPU-minutes."]}}